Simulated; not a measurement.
{"formula": "BaF2", "space_group": "Pnma", "property": "large polarons", "method": {"name": "r²SCAN, by Fröhlich's model and Feynman's solution of it, from the band masses, the Born charges and the vibrations at Γ", "program": "dft", "known_error": "In our tests on six simple semiconductors and halides, the electrons' coupling lay within 20% of the value that follows from measurements in five (listed by Devreese, arXiv:cond-mat/0004497) and was half of it in CuCl (whose measured phonon we took from memory), and holes, edges of d or f bands and compounds of Pb, Bi or Po weren't tested."}, "notes": ["Masses are in electron masses, at the polar phonons' energy from each band edge, and α is the Fröhlich coupling. The model leaves out short-range forces, which can trap a carrier whatever its α.", "The remaining notes are on the crystal's structure and ground state.", "A real form can lie above another if it is made at high pressure or temperature. DFT can also misrank two forms, as r²SCAN puts rutile above anatase, and hcp Co above bcc.", "The gap of a halide in r²SCAN is typically 25 to 35% too narrow, by our tests."], "caution": "Some of these results are doubtful; see the notes after them.", "structure": {"cell": {"a": 6.692, "b": 4.042, "c": 7.929}, "sites": [["Ba", "4c", 0.2492, 0.25, 0.1161], ["F", "4c", 0.3578, 0.25, 0.4308], ["F", "4c", 0.4699, 0.25, 0.8305]], "relaxed_in": "r²SCAN", "starting_structure": "a calculated one from the Materials Project"}, "values": {"electron_frohlich_coupling": 5.15, "electron_polaron_binding_meV": 222, "electron_polaron_mass_m_e": 3.3, "hole_frohlich_coupling": 12.8, "hole_polaron_binding_meV": null, "hole_polaron_mass_m_e": null, "mean_longitudinal_polar_phonon_meV": 40}, "ground_state": {"method": "r²SCAN", "program": "dft", "energy_above_hull_meV_per_atom": 20, "magnetic_order": "none"}, "notes_on_the_results": {"notes": ["ε∞ is 2.46 and ε₀ is 10.6, and 1/ε∞ − 1/ε₀, as a mean over directions, is 0.313. The longitudinal polar modes that screen most lie between 29 and 46 meV.", "Electrons, at Γ: the conductivity mass is 0.78, and α uses ⟨√m⟩² = 0.78. Summed over the polar modes, α is 5.15, and with a mean phonon of 40 meV the length √(ħ/2mω) is 11.1 Å. The polaron is bound by 222 meV, and its mass is 3.3.", "Holes, at Γ: the conductivity mass is 5.4, and α uses ⟨√m⟩² = 4.8. Summed over the polar modes, α is 12.80, and with a mean phonon of 40 meV the length √(ħ/2mω) is 4.5 Å. The polaron is bound by 807 meV, and its mass is 2200. By direction and band, the masses run from about 1.2 to 9.0 or more, so one mass stands for them only roughly. The polaron's binding and mass count as no value, since so strongly coupled a carrier may well trap itself and hop, which a large polaron's model doesn't describe.", "Each band within 0.12 eV of an edge is calculated out to 0.4 Å⁻¹ from it, and interpolated smoothly between the calculated directions. The conductivity mass is from the carriers' mean squared speed in those bands, by Boltzmann's weights. Their kT is set to two fifths of the phonons' energy, so that a parabolic band's current would be carried at that energy.", "For the coupling and the range of masses, a band is taken as a parabola in each direction, which understates α and the polaron's mass where it flattens further out. Where it doesn't reach the phonons' energy, the parabola is fitted where it comes nearest to that, and is rough. In the coupling, a split-off band counts by its Boltzmann factor at 300 K, or is left out if it's over 0.04 eV away and flat in some direction. A polaron's mass is the conductivity mass times the factor that Feynman's whole solution gives for the ellipsoid that best fits its band.", "The remaining notes are on the crystal's structure and ground state.", "The crystal lies 20 meV per atom above another structure of this formula, a measured one (COD 9009004) in space group Fm-3m."]}, "run_times": {"this_property": ["r²SCAN DFPT Γ-point phonons, permittivity and Born charges with their ground state (12 atoms, 54 k-points, further k-points of its own for the field's response): 25 s on 16 vCPUs (AMD EPYC).", "r²SCAN single point with band energies (12 atoms, 54 k-points, bands at 56 k-points): 15 s on 4 vCPUs (AMD EPYC).", "Together these used 7.7 vCPU-minutes."]}}